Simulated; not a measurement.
{"formula": "TaSe3", "space_group": "P2_1/m", "property": "Seebeck coefficient against doping and temperature", "of": {"carriers": "holes"}, "method": {"name": "Boltzmann equation at a constant relaxation time, on HSE06's bands with spin–orbit coupling, as our own script fitted them to its levels and r²SCAN's", "program": "The DFT code and BoltzTraP2 26.3.1", "known_error": "In our tests on five undoped semimetals at 300 K, it had the wrong sign in two, and missed the measured coefficients by 8 to 79 μV/K, while it gave another, Fe₂VAl, a false gap of about 1 eV. In later tests with the DFT code on ScAs and WSi₂, whose bands overlap by over 1 eV, it had the right signs, and missed their small coefficients by up to 7 μV/K. In our tests on 16 doped crystals with gaps under 1 eV in r²SCAN, it missed 66 measured coefficients by 20 μV/K in the median, and nine in ten by under 70. Our checks add no k-points between the lines that a note describes, so a value can occasionally be off by several times what they show, above all where many bands cross near an edge, as in a supercell."}, "notes": ["Each mass is that of one parabolic band with as many holes and the same conductivity or Seebeck coefficient. Those are of the holes alone, and count the undoped crystal's own among them.", "The values without an axis are for grains of all orientations side by side. In so low a symmetry the axes are the conductivity's principal ones, which are found anew at each doping and temperature.", "While one sign of carrier conducts, the coefficient depends on how the relaxation time changes with energy, and not on its length. The second set of values has scattering in proportion to the density of states, which in doped crystals missed measurements by more, nearly always falling short, and sometimes had the wrong sign. Among undoped semimetals it had the measured sign in CoSi, NbP, NbAs, TaAs and ScAs, but on r²SCAN's bands not in Fe₂VAl.", "Doping only moves the Fermi level in the static crystal's bands, which is crude at 10²¹ per cm³. Phonon drag and polarons are left out, and whether the crystal can be so doped or so heated isn't calculated."], "caution": "Some of these results are doubtful; see the notes after them.", "values": {"net_doping_per_cm3": [1e+18, 1e+19, 1e+20, 1e+21], "seebeck_coefficient_microvolt_per_K": {"300 K": [39, 50, 112, 41], "600 K": [19, 23, 62, 66], "900 K": [5, 8, 30, 76]}, "seebeck_coefficient_with_scattering_by_density_of_states_microvolt_per_K": {"300 K": [-56, -55, -29, 38], "600 K": [-64, -63, -53, 26], "900 K": [-77, -77, -72, -3]}, "seebeck_coefficient_by_axis_microvolt_per_K": {"best conducting": {"300 K": [63, 74, 118, 18], "600 K": [20, 24, 59, 46], "900 K": [-5, -2, 19, 63]}, "second": {"300 K": [-59, -54, 16, 87], "600 K": [-47, -43, 20, 108], "900 K": [-29, -25, 27, 116]}, "third": {"300 K": [126, 140, 199, 43], "600 K": [138, 141, 135, 43], "900 K": [108, 107, 83, 23]}}, "conductivity_over_relaxation_time_1e18_per_ohm_m_s": {"300 K": [4.5, 4.6, 6.3, 27], "600 K": [8.6, 8.6, 9.2, 24], "900 K": [12, 12, 12, 22]}, "conductivity_over_relaxation_time_by_axis_1e18_per_ohm_m_s": {"best conducting": {"300 K": [9.2, 9.5, 14, 49], "600 K": [17, 17, 18, 42], "900 K": [23, 23, 24, 38]}, "second": {"300 K": [3.3, 3.2, 2.8, 25], "600 K": [6.0, 5.9, 5.6, 24], "900 K": [8.3, 8.3, 8.1, 21]}, "third": {"300 K": [1.2, 1.2, 2.1, 9.2], "600 K": [3.1, 3.2, 3.9, 7.9], "900 K": [5.1, 5.1, 5.6, 7.2]}}, "undoped_seebeck_coefficient_microvolt_per_K": {"300 K": 38, "600 K": 18, "900 K": 5}, "undoped_seebeck_coefficient_with_scattering_by_density_of_states_microvolt_per_K": {"300 K": -57, "600 K": -64, "900 K": -77}, "undoped_seebeck_coefficient_by_axis_microvolt_per_K": {"best conducting": {"300 K": 62, "600 K": 19, "900 K": -5}, "second": {"300 K": -59, "600 K": -47, "900 K": -29}, "third": {"300 K": 124, "600 K": 137, "900 K": 108}}, "undoped_conductivity_over_relaxation_time_1e18_per_ohm_m_s": {"300 K": 4.5, "600 K": 8.6, "900 K": 12}, "undoped_conductivity_over_relaxation_time_by_axis_1e18_per_ohm_m_s": {"best conducting": {"300 K": 9.2, "600 K": 17, "900 K": 23}, "second": {"300 K": 3.3, "600 K": 6.0, "900 K": 8.3}, "third": {"300 K": 1.1, "600 K": 3.1, "900 K": 5.1}}, "undoped_carriers_of_each_sign_per_cm3": {"300 K": 4.5e+19, "600 K": 1.1e+20, "900 K": 1.8e+20}, "fermi_level_below_the_valence_band_top_eV": {"300 K": [0.0, 0.0, 0.03, 0.15], "600 K": [-0.03, -0.02, 0.0, 0.15], "900 K": [-0.05, -0.05, -0.03, 0.13]}, "conductivity_mass_in_electron_masses": {"300 K": [0.62, 0.63, 0.67, 1.0], "600 K": [0.86, 0.86, 0.88, 1.2], "900 K": [1.1, 1.1, 1.1, 1.4]}, "seebeck_mass_in_electron_masses": {"300 K": [2.0, 2.0, 2.1, 1.4], "600 K": [1.7, 1.7, 1.7, 1.3], "900 K": [1.5, 1.5, 1.5, 1.2]}, "highest_power_factor_over_relaxation_time_1e10_W_per_m_K2_s": {"300 K": 13, "600 K": 15, "900 K": 13}, "doping_at_that_power_factor_per_cm3": {"300 K": 3e+20, "600 K": 5e+20, "900 K": 9e+20}, "seebeck_coefficient_at_that_power_factor_microvolt_per_K": {"300 K": 105, "600 K": 94, "900 K": 80}, "overlap_of_these_bands_eV": 0.05}, "structure": {"cell": {"a": 9.895, "b": 3.51, "c": 10.503, "beta": 106.57}, "sites": [["Ta", "2e", 0.048, 0.25, 0.3288], ["Ta", "2e", 0.3746, 0.25, 0.8072], ["Se", "2e", 0.119, 0.25, 0.601], ["Se", "2e", 0.4253, 0.25, 0.0852], ["Se", "2e", 0.5795, 0.25, 0.3632], ["Se", "2e", 0.7425, 0.25, 0.6132], ["Se", "2e", 0.798, 0.25, 0.1319], ["Se", "2e", 0.9218, 0.25, 0.8447]], "relaxed_in": "r²SCAN+rVV10", "starting_structure": "a calculated one from the Materials Project"}, "ground_state": {"method": "r²SCAN+rVV10", "program": "dft", "energy_above_hull_meV_per_atom": 0, "magnetic_order": "none"}, "notes_on_the_results": {"notes": ["The bands are r²SCAN's, corrected by a fit to HSE06's own levels at 48 k-points. Near the edges the fit misses a point that is left out of it by about 19 meV, on average.", "The bands have an overlap of 0.05 eV, against an overlap of 0.09 eV in r²SCAN with spin–orbit coupling. A narrow gap or an overlap can change much with the method, and these results with it. HSE06 was made self-consistent on a thin k-mesh, which can widen a narrow gap by about 0.05 eV.", "Within 0.3 eV of their top, the valence bands have maxima at Γ (one valley), at a point near k = (0.4, 0.11, −0.11) (2 valleys, 0.05 eV lower), at the zone-boundary point k = (0, 0, 0.5) (one valley, 0.27 eV lower) and at a point near k = (0.5, 0.04, 0) (2 valleys, 0.28 eV lower). Here k is in the reciprocal axes of the conventional cell. Valleys with a barrier of under 15 meV between them count as one. Where two bands cross, the interpolation can make the crossing look like a valley.", "The sums count the calculated bands' states within 1.2 eV of the band edges, with BoltzTraP2's limit on the Fermi function's argument (fd._FD_XMAX) set to 60. For the second set, our script finds the mean squared velocity at each energy in bins of 0.005 meV, on up to eight randomly shifted k-meshes.", "BoltzTraP2 interpolated the bands from 1,614 k-points that symmetry leaves distinct, and misses further points near the edges by about 2 meV. The crystal's lattice planes lie up to 10.1 Å apart, so each k-point near a band edge was put on a line of 12 across the zone, at right angles to those planes. As a check, the sums were repeated with lines of half as many, and with a Fourier series that is smoother from one line to the next, and on a coarser mesh of the interpolated bands, each time with other random shifts. That changes the given tables of Seebeck coefficients and conductivities by 2% or less, with a coefficient's size taken as at least 86 μV/K and at most 500.", "If the real crystal has a gap, even HSE06 may leave it too narrow or closed, since the structure was relaxed without one, which can move the bonds that set it.", "The undoped crystal's own electrons and holes change the coefficient by 10 μV/K or more up to 10²⁰ per cm³ at 300 K, up to 10²⁰ at 600 K and up to 10²¹ at 900 K, and the second set's often at heavier doping and lower temperature too. Those values hang on the overlap, and on giving electrons and holes the same relaxation time.", "The undoped values hang on the overlap, and the coefficient above all on the assumption that electrons and holes have the same relaxation time. At 300, 600 and 900 K the two sets disagree even in its sign, so the bands alone don't settle it.", "The highest power factor is sought among the dopings of 10¹⁷ to 10²¹ per cm³ that give the coefficient the carriers' own sign, and leave the Fermi level within 0.5 eV of the overlap. At 600 and 900 K its coefficient is under 100 μV/K in size, so the carriers' own conduction of heat would leave a poor thermoelectric.", "The remaining notes are on the crystal's structure and ground state.", "The ground state's bands, in r²SCAN+rVV10, touch or overlap only slightly, and that functional can close a real gap."]}, "run_times": {"this_property": ["r²SCAN single point (16 atoms, 36 k-points): 15 s on 4 vCPUs (AMD EPYC).", "r²SCAN single point (16 atoms, 264 k-points): 16 s on 16 vCPUs (AMD EPYC).", "r²SCAN single point with band energies, 3 runs (16 atoms, 140 k-points): from 10 s (bands at 30 k-points) to 53 s (bands at 187 k-points) on 16 vCPUs, summing to 78 s.", "r²SCAN+SOC single point with band energies, 33 runs (16 atoms, 144 k-points): from 41 s (bands at 5 k-points) to 5.3 min (bands at 65 k-points) on 16 vCPUs, summing to 64 min.", "Gaussian-process model of a hybrid's correction to the bands, 4 runs: 2 to 3 s each on 4 vCPUs (Intel Xeon), summing to 9 s.", "HSE06+SOC single point with band energies, 7 runs (16 atoms, 15 k-points, bands at 6 k-points, light settings): 4.0 to 6.5 min each on 32 vCPUs (AMD EPYC), summing to 38 min.", "BoltzTraP2, band interpolation and Boltzmann transport, 4 runs (16 atoms, 10 bands): from 26 s to 63 s (both of those: 1,614 irreducible k-points) on 4 vCPUs (AMD EPYC), summing to 3.3 min.", "BoltzTraP2, band interpolation and search for valleys (16 atoms, 10 bands, 530 irreducible k-points): 13 s on 4 vCPUs (AMD EPYC).", "Together these used 38 vCPU-hours."]}}